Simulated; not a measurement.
{"formula": "Mn", "space_group": "I-43m", "property": "shifts of the vibrations at Γ with pressure", "method": {"name": "harmonic modes at Γ, from force constants by displacements in r²SCAN, in cells with 2% less and more volume, with the shape and atoms relaxed, in the same magnetic order", "program": "The DFT code, with our own scripts for the modes and their slopes", "known_error": "In our only test on a metal, Sb, the slope was nearly twice the measured one, while in 14 insulators without moments, half of 62 measured slopes, all under 10 cm⁻¹ per GPa, were met within 0.4."}, "notes": ["A Grüneisen parameter is −d ln ν/d ln V, and a slope is that times the frequency over the bulk modulus, both at zero pressure and 0 K.", "In our tests, two codes' Grüneisen parameters differed by up to 0.15 for lines above 170 cm⁻¹, and mostly by up to 0.4 for those from 90 to 150, and none under 90 was compared. For a line near 90 cm⁻¹ that pressure softens fast, they were −5.9 and −4.4.", "The k-points can move a metal's low modes far: in our tests a denser mesh raised one by half in one metal, and made a large imaginary one real in another.", "The remaining notes are on the crystal's structure and ground state.", "A real form can lie above another if it is made at high pressure or temperature. DFT can also misrank two forms, as r²SCAN puts rutile above anatase, and hcp Co above bcc.", "r²SCAN can give a metal moments that are too large, or that the real one lacks, and can choose the wrong order.", "r²SCAN's large moments on Mn made several metals' volumes over 5% too large in our tests."], "caution": "Some of these results are doubtful; see the notes after them.", "values": {"highest_mode_slope_cm-1_per_GPa": 4.3, "highest_mode_gruneisen_parameter": 0.93, "least_gruneisen_parameter_of_modes_from_50_cm-1": 0.75, "modes": [{"frequency_cm-1": 77, "symmetry": "T2", "allowed_in": "Raman and infrared", "gruneisen_parameter": 1.2, "slope_cm-1_per_GPa": 1.4}, {"frequency_cm-1": 95, "symmetry": "T1", "allowed_in": "neither Raman nor infrared", "gruneisen_parameter": 1.9, "slope_cm-1_per_GPa": 2.8}, {"frequency_cm-1": 97, "symmetry": "T1", "allowed_in": "neither Raman nor infrared", "gruneisen_parameter": 1.2, "slope_cm-1_per_GPa": 1.8}, {"frequency_cm-1": 113, "symmetry": "E", "allowed_in": "Raman", "gruneisen_parameter": 1.3, "slope_cm-1_per_GPa": 2.2}, {"frequency_cm-1": 125, "symmetry": "T2", "allowed_in": "Raman and infrared", "gruneisen_parameter": 0.8, "slope_cm-1_per_GPa": 1.6}, {"frequency_cm-1": 126, "symmetry": "A2", "allowed_in": "neither Raman nor infrared", "gruneisen_parameter": 1.3, "slope_cm-1_per_GPa": 2.6}, {"frequency_cm-1": 127, "symmetry": "T1", "allowed_in": "neither Raman nor infrared", "gruneisen_parameter": 1.4, "slope_cm-1_per_GPa": 2.7}, {"frequency_cm-1": 129, "symmetry": "A1", "allowed_in": "Raman", "gruneisen_parameter": 1.1, "slope_cm-1_per_GPa": 2.3}, {"frequency_cm-1": 133, "symmetry": "T2", "allowed_in": "Raman and infrared", "gruneisen_parameter": 1.1, "slope_cm-1_per_GPa": 2.2}, {"frequency_cm-1": 135, "symmetry": "E", "allowed_in": "Raman", "gruneisen_parameter": 1.2, "slope_cm-1_per_GPa": 2.5}, {"frequency_cm-1": 148, "symmetry": "T2", "allowed_in": "Raman and infrared", "gruneisen_parameter": 1.1, "slope_cm-1_per_GPa": 2.4}, {"frequency_cm-1": 148, "symmetry": "T1", "allowed_in": "neither Raman nor infrared", "gruneisen_parameter": 1.6, "slope_cm-1_per_GPa": 3.6}, {"frequency_cm-1": 161, "symmetry": "T2", "allowed_in": "Raman and infrared", "gruneisen_parameter": 1.3, "slope_cm-1_per_GPa": 3.2}, {"frequency_cm-1": 163, "symmetry": "E", "allowed_in": "Raman", "gruneisen_parameter": 2.1, "slope_cm-1_per_GPa": 5.4}, {"frequency_cm-1": 164, "symmetry": "A2", "allowed_in": "neither Raman nor infrared", "gruneisen_parameter": 1.2, "slope_cm-1_per_GPa": 3.0}, {"frequency_cm-1": 164, "symmetry": "T1", "allowed_in": "neither Raman nor infrared", "gruneisen_parameter": 1.2, "slope_cm-1_per_GPa": 3.1}, {"frequency_cm-1": 164, "symmetry": "A1", "allowed_in": "Raman", "gruneisen_parameter": 1.1, "slope_cm-1_per_GPa": 2.8}, {"frequency_cm-1": 171, "symmetry": "T1", "allowed_in": "neither Raman nor infrared", "gruneisen_parameter": 1.63, "slope_cm-1_per_GPa": 4.3}, {"frequency_cm-1": 174, "symmetry": "T2", "allowed_in": "Raman and infrared", "gruneisen_parameter": 1.33, "slope_cm-1_per_GPa": 3.6}, {"frequency_cm-1": 183, "symmetry": "T2", "allowed_in": "Raman and infrared", "gruneisen_parameter": 0.98, "slope_cm-1_per_GPa": 2.8}, {"frequency_cm-1": 192, "symmetry": "E", "allowed_in": "Raman", "gruneisen_parameter": 1.06, "slope_cm-1_per_GPa": 3.1}, {"frequency_cm-1": 193, "symmetry": "T1", "allowed_in": "neither Raman nor infrared", "gruneisen_parameter": 1.83, "slope_cm-1_per_GPa": 5.4}, {"frequency_cm-1": 195, "symmetry": "T2", "allowed_in": "Raman and infrared", "gruneisen_parameter": 0.85, "slope_cm-1_per_GPa": 2.5}, {"frequency_cm-1": 207, "symmetry": "T1", "allowed_in": "neither Raman nor infrared", "gruneisen_parameter": 1.02, "slope_cm-1_per_GPa": 3.2}, {"frequency_cm-1": 213, "symmetry": "A1", "allowed_in": "Raman", "gruneisen_parameter": 1.24, "slope_cm-1_per_GPa": 4.0}, {"frequency_cm-1": 218, "symmetry": "T2", "allowed_in": "Raman and infrared", "gruneisen_parameter": 1.27, "slope_cm-1_per_GPa": 4.2}, {"frequency_cm-1": 224, "symmetry": "E", "allowed_in": "Raman", "gruneisen_parameter": 1.65, "slope_cm-1_per_GPa": 5.7}, {"frequency_cm-1": 235, "symmetry": "A1", "allowed_in": "Raman", "gruneisen_parameter": 1.02, "slope_cm-1_per_GPa": 3.7}, {"frequency_cm-1": 244, "symmetry": "E", "allowed_in": "Raman", "gruneisen_parameter": 1.15, "slope_cm-1_per_GPa": 4.3}, {"frequency_cm-1": 247, "symmetry": "T2", "allowed_in": "Raman and infrared", "gruneisen_parameter": 0.97, "slope_cm-1_per_GPa": 3.7}, {"frequency_cm-1": 256, "symmetry": "T1", "allowed_in": "neither Raman nor infrared", "gruneisen_parameter": 1.2, "slope_cm-1_per_GPa": 4.7}, {"frequency_cm-1": 260, "symmetry": "T2", "allowed_in": "Raman and infrared", "gruneisen_parameter": 1.1, "slope_cm-1_per_GPa": 4.4}, {"frequency_cm-1": 263, "symmetry": "E", "allowed_in": "Raman", "gruneisen_parameter": 1.27, "slope_cm-1_per_GPa": 5.1}, {"frequency_cm-1": 277, "symmetry": "T2", "allowed_in": "Raman and infrared", "gruneisen_parameter": 0.75, "slope_cm-1_per_GPa": 3.2}, {"frequency_cm-1": 297, "symmetry": "A1", "allowed_in": "Raman", "gruneisen_parameter": 0.93, "slope_cm-1_per_GPa": 4.3}], "bulk_modulus_GPa": 65}, "measured": ["Measured: bulk modulus 125 GPa (cubic, 293 K, adiabatic).", "Measured: bulk modulus 131 GPa (powder, X-ray diffraction in a diamond anvil cell to 42 GPa).", "Measured: bulk modulus 123.56 GPa (298 K)."], "structure": {"cell": {"a": 9.396}, "sites": [["Mn", "2a", 0, 0, 0], ["Mn", "8c", 0.1697, 0.1697, 0.1697], ["Mn", "24g", 0.0966, 0.0966, 0.7104], ["Mn", "24g", 0.1417, 0.1417, 0.4574]], "relaxed_in": "r²SCAN", "starting_structure": "a measured one from the Crystallography Open Database"}, "ground_state": {"method": "r²SCAN", "program": "dft", "energy_above_hull_meV_per_atom": 119, "magnetic_order": "ferrimagnetic"}, "notes_on_the_results": {"notes": ["If it's really a metal, free electrons largely hide the infrared lines.", "A separate calculation of its harmonic spectrum, by frozen waves, found no imaginary mode at its own wavevectors.", "The remaining notes are on the crystal's structure and ground state.", "Its volume ends 17% larger than in the measured structure from which it began, which is beyond the usual error.", "Another structure of this formula, in space group Im-3m, lies 119 meV per atom below the crystal."]}, "run_times": {"this_property": ["r²SCAN relaxation in a fixed cell, 3 runs (29 atoms, 6×6×6 k-mesh, spin-polarised): from 62 s (1 step) to 2.1 min (4 steps) on 16 vCPUs (AMD EPYC), summing to 5.1 min.", "r²SCAN finite-difference Γ-point phonons with their ground state, 3 runs (29 atoms, 6×6×6 k-mesh, spin-polarised): 64 to 80 min each on 16 vCPUs (AMD EPYC), summing to 3.6 h.", "Together these used 60 vCPU-hours."]}}